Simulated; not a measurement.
{"subject": "Diffusion of one Mo adatom on Ir(111) with a quarter monolayer of N", "series": ["Adatoms on Ir(111) with a quarter monolayer of N, in which the adatom changes", "Mo adatoms on Ir(111), with a quarter monolayer of an adsorbate, in which the adsorbate changes"], "substrate": "The cell has Ir₆₄N₄ and one adatom, in 10.84 × 10.84 Å at 60°, and is 23.4 Å high. It was cut from the fcc crystal (a = 3.834 Å in r²SCAN+rVV10), with close-packed rows along x, and its lowest 32 atoms are held. The added element's arrangement is a chosen model, p(2×2) and begun in the fcc hollows, and wasn't compared with others, such as mixed, clustered or misfitted ones. The clean slab was relaxed in each semilocal method, also from one random shake, which found nothing lower by over 0.02 eV. The lowest site's slab was also relaxed without its adatom. It ended under that clean slab, by 0.30 eV in r²SCAN+rVV10 (with atoms moved by up to 1.6 Å), 0.35 eV in PBEsol (with atoms moved by up to 1.6 Å) and 0.32 eV in RPBE (with atoms moved by up to 1.6 Å). So there adsorption energies count from that reconstructed layer, which this cell's size may select, and whose arrangement the site may or may not share. The clean surface's other values, the changes from it and the names of places are of the first structure. No other reconstruction was tried, whatever the real face does.", "method": {"r²SCAN+rVV10": "Plane-wave PAW in the DFT code, with a cutoff of 570 eV (the middle of a smooth one), 3 × 3 k-points centred on Γ, Gaussian smearing of 0.15 eV extrapolated to zero, and a dipole correction. Spin is collinear, with a free moment. Each site and saddle is converged to 0.03 eV/Å on DFT's own forces, and each saddle's DFT curvature along its path is negative or nearly zero, unless a doubt says otherwise. Forces had an SCF tolerance of 1e-6 eV an atom, which is looser than the default. Each energy had the default, and the program's search for lower electronic states.", "PBEsol": "Converged in the same way at its own lattice constant (-0.1%), with a cutoff of 510 eV. Its points began at r²SCAN+rVV10's, and it had no search of its own for other sites or paths.", "RPBE": "Converged in the same way at its own lattice constant (+1.4%), with a cutoff of 510 eV. Its points began at r²SCAN+rVV10's, and it had no search of its own for other sites or paths.", "search": "The learned potential PET-MAD-S v1.6.0 and then PET-OMat-S v1.0.0, corrected to this case's 236 r²SCAN+rVV10 points, proposed the structures. From 10 unlike places it found 36 sites and traced 204 paths between sites. Exchange with the surface's atoms isn't covered. Every energy here is DFT's, but which sites a saddle joins, and the stability of each point in other directions, rest on that corrected potential.", "left_out": "The energies have no zero-point or thermal part, and no spin–orbit coupling. The cell is neutral, and the surface has no defects but those named."}, "known_errors": ["No measurement on a strained, capped, alloyed or partly covered metal was compared. Against 87 measured barriers on flat faces, mostly of metals, r²SCAN+rVV10's median error is 26% (0.08 eV), more often too high than too low, which misses our mark of 20%. Between cases that share an adatom or a substrate and differ by over 0.1 eV, it has the right order in 169 of 186 pairs, with a mean error of 47% of the mean difference. The measurements have errors too, and those of different laboratories sometimes differ severalfold. On the 67 that all three have, the median errors are 25% in r²SCAN+rVV10, 26% in PBEsol and 19% in RPBE.", "Against 26 measured adsorption energies of metal atoms, nearly all on metals, r²SCAN+rVV10's median error is 26% (0.53 eV; always guessing the measured median gives 15%), and it binds too strongly in 21. That misses our mark of 10%.", "A harder search from other starts, begun on another potential, was made for 24 random cases of this sort. It changed none of 31 barriers by over 0.03 eV, and 2 more had a value in only one of the searches. Rearranged structures are only met by chance, and it met one over 0.1 eV below the usual search's lowest in 1 of those cases. In one its lowest site was 1.6 eV (20%) higher.", "In 15 random cases on flat metals, two more layers with a finer k-mesh and more vacuum changed barriers by a mean of 0.01 eV (2% of their mean size) and at most 0.03 eV, and adsorption energies by a mean of 0.04 eV (1% or less of their mean size) and at most 0.14 eV. In 1 case the larger cell gave no barrier. In one more the two cells' lowest sites were unlike structures, 2.8 eV apart.", "In 11 random cases on flat metals, a wider cell changed barriers by a mean of 0.01 eV (3% of their mean size) and at most 0.07 eV, and adsorption energies by a mean of 0.04 eV (1% of their mean size) and at most 0.11 eV. In one more the two cells' lowest sites were unlike structures, 1.1 eV apart."], "meanings": "An adsorption energy is from the clean slab and the free atom, and is negative where the atom binds. A barrier for hopping is the highest saddle on the lowest route that was found from the adatom's lowest site to a copy of it, less that site's energy. A structure counts as rearranged, and not as a site, if an atom of the slab has left its place, or if the adatom lies over 2 Å below where it would touch the slab from above (by covalent radii). The capping N isn't counted in that height, so a site may lie between the caps or under them. At a site the N may have moved to the next hollow, but not off the slab.", "doubts": ["Some of these results are doubtful; see the notes after them."], "energies_eV": {"barrier for hopping, in the easiest direction": {"r²SCAN+rVV10": 0.948, "PBEsol": 1.062, "RPBE": 0.77}, "adsorption energy": {"r²SCAN+rVV10": -5.312, "PBEsol": -6.32, "RPBE": -5.022}}, "agreement_between_methods": ["The barrier for hopping spans 0.292 eV among these 3 methods, or 32% of their mean size.", "The adsorption energy spans 1.298 eV among these 3 methods, or 23% of their mean size.", "They agree on the sign of each energy that more than one of them gives."], "rates_per_second": {"about": "At 25, 100, 250 and 400 °C, for crossing one copy of that saddle from the site that its barrier counts from, by transition-state theory with no tunnelling or recrossing. The prefactors haven't been checked against measurements, and an error of 0.1 eV in a barrier changes a rate 49-fold at 25 °C and 5.6-fold at 400 °C.", "hopping, in the easiest direction": {"prefactor": "6.2e12, 7.8e12, 1.1e13, 1.4e13 (assumed to be kT/h, so these rates may be tenfold off or more)", "r²SCAN+rVV10": "5.9e-4, 1.2e0, 8.0e3, 1.1e6", "PBEsol": "6.9e-6, 3.5e-2, 6.4e2, 1.6e5", "RPBE": "6.0e-1, 3.1e2, 4.2e5, 2.4e7", "fastest_over_slowest": "8.6e4, 8.8e3, 6.5e2, 1.5e2"}}, "routes_in_r²SCAN+rVV10": {"barrier for hopping, in the easiest direction": "Routes of this height span the whole plane. On the corrected potential one of them has 13 moves, of 0.0, 1.7, 0.0, 0.0, 0.9, 0.0, 1.3, 0.0, 0.4, 0.0, 0.4, 0.4 and 0.4 Å, and advances by (-2.7, 4.7) Å. A move of under 0.3 Å is the surface's own rearrangement, such as a dimer's flip. At its highest saddle it is mostly the surface's atoms that move."}, "sites_and_saddles_in_r²SCAN+rVV10": {"lowest site": {"nearest_neighbours_A": "1 N at 1.75, 1 N at 2.07, 1 Ir at 2.42, 1 Ir at 2.60", "height_over_the_clean_slab's_outermost_atom_A": 0.92, "most_displaced_atom_of_the_slab": "N, by 1.65 Å, with its neighbours 1 Mo at 1.75, 1 Ir at 1.97 Å", "adatom's_Bader_charge_e": 1.42, "adatom's_Hirshfeld_moment_muB": 0.0, "change_in_the_work_function_eV": -1.0, "atoms_around_the_adatom_A": "Mo 0.00 0.00 0.00; N 0.21 -1.73 -0.10; N 1.43 1.32 -0.70; Ir -1.33 -0.18 -2.02; Ir 1.57 -0.21 -2.05; Ir 0.11 2.17 -1.96; Ir 0.16 -2.49 -1.91; Ir -2.55 2.15 -2.08; Ir 2.81 2.14 -1.98; Ir -2.60 -2.55 -2.09"}, "saddle of the hop": {"energy_over_the_lowest_site_eV": 0.948, "nearest_neighbours_A": "1 N at 1.71, 1 Ir at 2.42, 1 Ir at 2.43", "height_over_the_clean_slab's_outermost_atom_A": 0.87, "most_displaced_atom_of_the_slab": "N, by 1.54 Å, with its neighbours 1 Ir at 1.93, 2 Ir at 1.95 Å", "adatom's_Bader_charge_e": 1.26, "adatom's_Hirshfeld_moment_muB": 0.0, "change_in_the_work_function_eV": -0.97, "adatom's_rough_share_of_the_motion_along_the_path": 0.0, "atoms_around_the_adatom_A": "Mo 0.00 0.00 0.00; N 1.49 -0.85 0.03; Ir -0.97 -1.11 -1.93; Ir 0.45 1.39 -1.94; Ir 1.81 -1.07 -1.96; Ir -2.28 1.28 -2.02; Ir 3.12 1.38 -2.02; Ir 0.37 -3.40 -2.03"}, "other site 1": {"energy_over_the_lowest_site_eV": 0.016, "nearest_neighbours_A": "1 N at 1.75, 1 N at 2.06, 1 Ir at 2.42, 1 Ir at 2.60", "height_over_the_clean_slab's_outermost_atom_A": 0.93, "most_displaced_atom_of_the_slab": "N, by 1.65 Å, with its neighbours 1 Mo at 1.75, 1 Ir at 1.96 Å", "adatom's_Bader_charge_e": 1.41, "adatom's_Hirshfeld_moment_muB": 0.0, "change_in_the_work_function_eV": -1.01, "atoms_around_the_adatom_A": "Mo 0.00 0.00 0.00; N 0.21 -1.73 -0.11; N 1.42 1.32 -0.72; Ir -1.31 -0.18 -2.03; Ir 1.57 -0.21 -2.07; Ir 0.10 2.18 -1.96; Ir 0.16 -2.49 -1.92; Ir -2.55 2.15 -2.09; Ir 2.81 2.14 -1.99; Ir -2.55 -2.57 -2.10"}, "other site 2": {"energy_over_the_lowest_site_eV": 0.077, "nearest_neighbours_A": "1 N at 1.75, 1 N at 2.07, 1 Ir at 2.44, 1 Ir at 2.59", "height_over_the_clean_slab's_outermost_atom_A": 0.9, "most_displaced_atom_of_the_slab": "N, by 1.64 Å, with its neighbours 1 Mo at 1.75, 1 Ir at 1.98 Å", "adatom's_Bader_charge_e": 1.42, "adatom's_Hirshfeld_moment_muB": 0.0, "change_in_the_work_function_eV": -0.94, "atoms_around_the_adatom_A": "Mo 0.00 0.00 0.00; N -0.20 -1.73 -0.10; N -1.43 1.32 -0.71; Ir 1.34 -0.17 -2.02; Ir -1.57 -0.21 -2.04; Ir -0.09 2.16 -1.96; Ir -0.15 -2.55 -1.89; Ir 2.60 2.17 -1.94; Ir -2.87 2.17 -1.95; Ir 2.60 -2.55 -2.07"}, "other site 3": {"energy_over_the_lowest_site_eV": 0.081, "nearest_neighbours_A": "1 N at 1.75, 1 N at 2.08, 1 Ir at 2.42, 1 Ir at 2.58", "height_over_the_clean_slab's_outermost_atom_A": 0.92, "most_displaced_atom_of_the_slab": "N, by 1.66 Å, with its neighbours 1 Mo at 1.75, 1 Ir at 1.97 Å", "adatom's_Bader_charge_e": 1.42, "adatom's_Hirshfeld_moment_muB": 0.0, "change_in_the_work_function_eV": -0.99, "atoms_around_the_adatom_A": "Mo 0.00 0.00 0.00; N 1.60 0.69 -0.09; N -0.45 -1.90 -0.71; Ir -0.47 1.23 -2.03; Ir 0.95 -1.23 -2.06; Ir -1.85 -1.16 -1.96; Ir 2.27 1.15 -1.89; Ir -3.20 1.13 -1.99; Ir -0.47 -3.55 -1.95"}}, "clean_surface": {"work_function_eV": {"r²SCAN+rVV10": 5.8, "PBEsol": 5.78, "RPBE": 5.55}, "top_layer's_d_band_centre_from_the_Fermi_level_eV": {"r²SCAN+rVV10": {"Ir": -2.42}}}, "free_atom": {"moment_muB": {"r²SCAN+rVV10": 6.0, "PBEsol": 6.0, "RPBE": 6.0}}, "notes_on_the_results": {"doubts": ["The search in r²SCAN+rVV10 stopped at its limit of paths or time, with rival routes untraced, so a barrier may be too high, and the direction that is called the easiest is only the easiest that was found.", "r²SCAN+rVV10 converged on a lower saddle than the one given, which the search's last paths don't include, so it may have missed a lower route."]}, "run_times": ["r²SCAN+rVV10 relaxation of a bulk metal in the DFT code (1 atoms): 12 s on 8 vCPUs (AMD EPYC).", "r²SCAN+rVV10 relaxation of a clean slab (68 atoms): 1,289 s on 16 vCPUs (AMD EPYC).", "search for sites and paths on the learned potential PET-MAD-S v1.6.0 (69 atoms): 4,379 s on 8 vCPUs (AMD EPYC).", "r²SCAN+rVV10 single points that steer the search in the DFT code, 57 runs (69 atoms): 221 to 1,088 s each on 16 vCPUs (AMD EPYC, AMD EPYC 9755, AMD EPYC 9R45, Intel Xeon, Intel Xeon 6975P-C, Intel Xeon Platinum 8488C).", "search for sites and paths on the learned potential PET-OMat-S v1.0.0, corrected to the DFT points so far, 14 runs (69 atoms): 3,289 to 17,344 s each on 16 vCPUs (AMD EPYC, Intel Xeon).", "r²SCAN+rVV10 points that settle a minimum, and its search for lower states, in the DFT code, 9 runs (69 atoms): 931 to 2,535 s each on 16 vCPUs (AMD EPYC, Intel Xeon).", "r²SCAN+rVV10 points that settle a saddle, and its search for lower states, in the DFT code, 12 runs (69 atoms): 1,608 to 5,639 s each on 16 vCPUs (AMD EPYC, AMD EPYC 9755, Intel Xeon, Intel Xeon 6975P-C, Intel Xeon Platinum 8259CL).", "r²SCAN+rVV10 single points that steer the search in the DFT code, 13 runs (69 atoms): 19 to 31 s each on one H100.", "r²SCAN+rVV10 points that settle a saddle, and its search for lower states, in the DFT code, 7 runs (69 atoms): 61 to 91 s each on one H100.", "r²SCAN+rVV10 single point of a clean slab, with the search for lower states, in the DFT code (68 atoms): 1,452 s on 16 vCPUs (AMD EPYC).", "r²SCAN+rVV10 states of a free atom in the DFT code (1 atoms): 34 s on 8 vCPUs (AMD EPYC).", "PBEsol relaxation of a bulk metal in the DFT code (1 atoms): 8 s on 8 vCPUs (AMD EPYC).", "PBEsol relaxation of a clean slab, 2 runs (68 atoms): 61 to 479 s each on 16 vCPUs (Intel Xeon).", "PBEsol single point of a clean slab, with the search for lower states, in the DFT code (68 atoms): 779 s on 16 vCPUs (Intel Xeon).", "PBEsol states of a free atom in the DFT code (1 atoms): 13 s on 8 vCPUs (AMD EPYC).", "PBEsol points that settle a minimum, and its search for lower states, in the DFT code, 3 runs (69 atoms): 35 to 42 s each on one H100.", "PBEsol points that settle a saddle, and its search for lower states, in the DFT code, 3 runs (69 atoms): 49 to 75 s each on one H100.", "RPBE relaxation of a bulk metal in the DFT code (1 atoms): 9 s on 8 vCPUs (AMD EPYC).", "RPBE relaxation of a clean slab, 2 runs (68 atoms): 99 to 802 s each on 16 vCPUs (AMD EPYC, Intel Xeon).", "RPBE single point of a clean slab, with the search for lower states, in the DFT code (68 atoms): 620 s on 16 vCPUs (Intel Xeon).", "RPBE states of a free atom in the DFT code (1 atoms): 12 s on 8 vCPUs (AMD EPYC).", "RPBE points that settle a minimum, and its search for lower states, in the DFT code, 3 runs (69 atoms): 43 to 82 s each on one H100.", "RPBE points that settle a saddle, and its search for lower states, in the DFT code, 3 runs (69 atoms): 37 to 42 s each on one H100.", "r²SCAN+rVV10 relaxation of a clean slab (68 atoms): 23 s on one H100.", "r²SCAN+rVV10 single point of a clean slab, with the search for lower states, in the DFT code (68 atoms): 48 s on one H100.", "PBEsol relaxation of a clean slab (68 atoms): 19 s on one H100.", "PBEsol single point of a clean slab, with the search for lower states, in the DFT code (68 atoms): 21 s on one H100.", "RPBE relaxation of a clean slab (68 atoms): 16 s on one H100.", "RPBE single point of a clean slab, with the search for lower states, in the DFT code (68 atoms): 27 s on one H100."]}